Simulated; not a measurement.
{"formula": "Ba5Bi5O13", "space_group": "C2", "property": "Bader charges", "method": {"name": "r²SCAN, with Bader's analysis of the density", "program": "our DFT code", "known_error": "In our tests on over 100 crystals, our DFT code's and VASP's mean charges of an element differed by 0.01 e in the median, and by about 0.3 e at most, in perchlorates, where our DFT code's match a calculation with all the electrons."}, "notes": ["Sites are numbered by element in the order of the structure's list, and are given only where an element's atoms differ by 0.05 e or more.", "A Bader charge is not an oxidation state: in a salt it's usually smaller, and in an alloy it also counts how the atoms share the space.", "Our own script averages the atoms' charges, and gives any maximum of the density on a bond between two like atoms of a non-metal or metalloid to those atoms.", "The values leave out spin–orbit coupling."], "caution": "The crystal's structure or ground state is in some doubt; see the notes after the results.", "structure": {"cell": {"a": 11.173, "b": 5.968, "c": 25.743, "beta": 101.4}, "sites": [["Ba", "4c", 0.0409, 0.0575, 0.1513], ["Ba", "4c", 0.0745, 0.4607, 0.649], ["Ba", "4c", 0.148, 0.9033, 0.4594], ["Ba", "4c", 0.1572, 0.6026, 0.954], ["Ba", "4c", 0.2214, 0.5, 0.2501], ["Bi", "2a", 0, 0.1009, 0], ["Bi", "2b", 0, 0.4258, 0.5], ["Bi", "4c", 0.0746, 0.9826, 0.3012], ["Bi", "4c", 0.1177, 0.5221, 0.8006], ["Bi", "4c", 0.1906, 0.5795, 0.1029], ["Bi", "4c", 0.2265, 0.9309, 0.6059], ["O", "4c", -0.0001, 0.7844, 0.2344], ["O", "4c", 0.0137, 0.2747, 0.2442], ["O", "4c", 0.0883, 1.0002, 0.6683], ["O", "4c", 0.0295, 0.5971, 0.1326], ["O", "4c", 0.1224, 0.8679, 0.0427], ["O", "4c", 0.0773, 0.7048, 0.551], ["O", "4c", 0.1483, 0.2106, 0.5679], ["O", "4c", 0.1074, 0.1165, 0.9423], ["O", "4c", 0.1608, 0.4023, 0.4544], ["O", "4c", 0.1262, 0.3662, 0.039], ["O", "4c", 0.2483, 0.7941, 0.8442], ["O", "4c", 0.1339, 0.6541, 0.3439], ["O", "4c", 0.2302, 0.5102, 0.7432]], "relaxed_in": "r²SCAN", "starting_structure": "a calculated one from the Materials Project"}, "values": {"mean_charges_e": {"Ba": 1.58, "Bi": 1.84, "O": -1.31}, "charges_of_unlike_sites_e": {"Bi1": 2.47, "Bi2": 1.87, "Bi3": 1.77, "Bi4": 1.76, "Bi5": 1.76, "Bi6": 1.74, "O1": -1.26, "O2": -1.34, "O3": -1.34, "O4": -1.32, "O5": -1.29, "O6": -1.34, "O7": -1.29, "O8": -1.25, "O9": -1.35, "O10": -1.26, "O11": -1.34, "O12": -1.35, "O13": -1.33}, "mean_basin_volumes_Å3": {"Ba": 24.7, "Bi": 19.4, "O": 15.4}}, "ground_state": {"method": "r²SCAN", "program": "our DFT code", "energy_above_hull_meV_per_atom": 57, "magnetic_order": "none"}, "notes_on_the_results": {"notes": ["The remaining notes are on the crystal's structure and ground state.", "The crystal's relaxation moved far from the starting structure.", "The ground state's band edges weren't searched for again with spin–orbit coupling, so its gap with that may be too wide.", "At its size, the gap in r²SCAN is typically 20 to 40% too narrow, by our tests, and can be under half the real one."]}, "run_times": {"this_property": ["Our DFT code, r²SCAN single point with Bader charges (46 atoms, 60 k-points): 59 s on 16 vCPUs (AMD EPYC)."]}}